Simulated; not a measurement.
{"formula": "WMoSe4", "space_group": "Cmm2", "property": "Seebeck coefficient against doping and temperature", "of": {"carriers": "holes"}, "method": {"name": "Boltzmann equation at a constant relaxation time, on HSE06's bands with spin–orbit coupling, as our own script fitted them to its levels and r²SCAN's", "program": "The DFT code and BoltzTraP2 26.3.1"}, "notes": ["BoltzTraP2 interpolated the bands from 393 k-points that symmetry leaves distinct, and misses further points near the edges by about 1 meV.", "Each mass is that of one parabolic band with as many holes and the same conductivity or Seebeck coefficient.", "The values without an axis are for grains of all orientations side by side.", "While one sign of carrier conducts, the coefficient depends on how the relaxation time changes with energy, and not on its length. The second set of values has scattering in proportion to the density of states, which in doped crystals missed measurements by more, nearly always falling short, and sometimes had the wrong sign.", "Doping only moves the Fermi level in the static crystal's bands, which is crude at 10²¹ per cm³. Phonon drag and polarons are left out, and whether the crystal can be so doped or so heated isn't calculated."], "caution": "Some of these results are doubtful; see the notes after them.", "structure": {"cell": {"a": 3.311, "b": 13.329, "c": 5.713}, "sites": [["W", "2a", 0, 0, 0], ["Mo", "2b", 0, 0.5, 0.4978], ["Se", "4e", 0, 0.1247, 0.3323], ["Se", "4e", 0, 0.3756, 0.8327]], "relaxed_in": "r²SCAN+rVV10", "starting_structure": "a calculated one from the Open Quantum Materials Database"}, "values": {"net_doping_per_cm3": [1e+18, 1e+19, 1e+20, 1e+21], "seebeck_coefficient_microvolt_per_K": {"300 K": [495, 302, 147, 41], "600 K": [618, 421, 235, 78], "900 K": [675, 478, 284, 110]}, "seebeck_coefficient_with_scattering_by_density_of_states_microvolt_per_K": {"300 K": [423, 231, 72, 25], "600 K": [529, 333, 156, 46], "900 K": [596, 400, 212, 65]}, "seebeck_coefficient_by_axis_microvolt_per_K": {"a": {"300 K": [499, 306, 151, 39], "600 K": [622, 425, 238, 74], "900 K": [675, 478, 283, 102]}, "b": {"300 K": [479, 284, 119, 40], "600 K": [585, 388, 204, 80], "900 K": [651, 455, 264, 115]}, "c": {"300 K": [508, 315, 165, 42], "600 K": [637, 440, 251, 81], "900 K": [689, 492, 296, 114]}}, "conductivity_over_relaxation_time_1e18_per_ohm_m_s": {"300 K": [0.033, 0.33, 3.4, 32], "600 K": [0.033, 0.33, 3.4, 31], "900 K": [0.032, 0.32, 3.2, 29]}, "conductivity_over_relaxation_time_by_axis_1e18_per_ohm_m_s": {"a": {"300 K": [0.038, 0.38, 4.0, 40], "600 K": [0.04, 0.4, 4.1, 38], "900 K": [0.039, 0.39, 3.9, 35]}, "b": {"300 K": [0.03, 0.3, 2.7, 16], "600 K": [0.025, 0.24, 2.3, 16], "900 K": [0.021, 0.21, 2.0, 16]}, "c": {"300 K": [0.03, 0.31, 3.4, 41], "600 K": [0.036, 0.36, 3.8, 39], "900 K": [0.037, 0.37, 3.8, 37]}}, "undoped_seebeck_coefficient_microvolt_per_K": {"900 K": -79}, "undoped_seebeck_coefficient_with_scattering_by_density_of_states_microvolt_per_K": {"900 K": 203}, "undoped_seebeck_coefficient_by_axis_microvolt_per_K": {"a": {"900 K": 17}, "b": {"900 K": -298}, "c": {"900 K": -10}}, "undoped_conductivity_over_relaxation_time_1e18_per_ohm_m_s": {"900 K": 0.0014}, "undoped_conductivity_over_relaxation_time_by_axis_1e18_per_ohm_m_s": {"a": {"900 K": 0.0015}, "b": {"900 K": 0.0012}, "c": {"900 K": 0.0015}}, "undoped_carriers_of_each_sign_per_cm3": {"900 K": 2.1e+16}, "fermi_level_below_the_valence_band_top_eV": {"300 K": [-0.08, -0.02, 0.07, 0.27], "600 K": [-0.22, -0.1, 0.03, 0.26], "900 K": [-0.39, -0.21, -0.02, 0.24]}, "conductivity_mass_in_electron_masses": {"300 K": [0.86, 0.86, 0.84, 0.87], "600 K": [0.84, 0.84, 0.84, 0.91], "900 K": [0.87, 0.87, 0.88, 0.97]}, "seebeck_mass_in_electron_masses": {"300 K": [1.0, 1.0, 1.3, 1.4], "600 K": [1.3, 1.3, 1.4, 1.3], "900 K": [1.4, 1.4, 1.4, 1.3]}, "highest_power_factor_over_relaxation_time_1e10_W_per_m_K2_s": {"300 K": 9.7, "600 K": 25, "900 K": 39}, "doping_at_that_power_factor_per_cm3": {"300 K": 3e+20, "600 K": 4e+20, "900 K": 5e+20}, "seebeck_coefficient_at_that_power_factor_microvolt_per_K": {"300 K": 98, "600 K": 139, "900 K": 155}, "with_a_coefficient_of_at_least_100_microvolt_per_K": {"highest_power_factor_over_relaxation_time_1e10_W_per_m_K2_s": {"300 K": 9.6}, "doping_at_that_power_factor_per_cm3": {"300 K": 3e+20}, "seebeck_coefficient_at_that_power_factor_microvolt_per_K": {"300 K": 101}}, "gap_of_these_bands_eV": 1.43}, "ground_state": {"method": "r²SCAN+rVV10", "program": "dft", "energy_above_hull_meV_per_atom": 6, "magnetic_order": "none"}, "notes_on_the_results": {"notes": ["The bands are r²SCAN's, corrected by a fit to HSE06's own levels at 48 k-points. Near the edges the fit misses a point that is left out of it by about 6 meV, on average.", "The bands have a gap of 1.43 eV, against a gap of 1.06 eV in r²SCAN with spin–orbit coupling.", "Within 0.3 eV of their top, the valence bands have maxima at the zone-boundary point k = (0, 1, 0) (one valley) and at a point near k = (0.33, 0.99, 0) (2 valleys, with one spin, 0.10 eV lower). Here k is in the reciprocal axes of the conventional cell. Valleys with a barrier of under 15 meV between them count as one. Where the coupling parts the spins, a valley that is named for a point may lie beside it.", "The undoped values hang on the gap, and the coefficient above all on the assumption that electrons and holes have the same relaxation time. At 900 K the two sets disagree even in its sign, so the bands alone don't settle it. At 900 K they hold only for a perfect crystal, since a real one's defects can outnumber so few carriers. At 300 and 600 K the gap is too wide for the sums to give them.", "The highest power factor is sought among the dopings of 10¹⁷ to 10²¹ per cm³ that give the coefficient the carriers' own sign, and leave the Fermi level within 0.5 eV of the gap. At 300 K its coefficient is under 100 μV/K in size, so the carriers' own conduction of heat would leave a poor thermoelectric.", "The remaining notes are on the crystal's structure and ground state.", "Another structure of this formula, one from the Materials Project in space group P-6m2, lies 5 meV per atom below the crystal.", "At its size, the gap in r²SCAN+rVV10 is typically 20 to 40% too narrow, by our tests, and can be under half the real one."], "on_the_method": {"known_error": "In our only tests with gaps over 1 eV in r²SCAN, on three oxides and TiCoSb, whose gaps reach 2.2 eV, it fell short of all 14 measured coefficients, typically by a third."}}, "run_times": {"this_property": ["r²SCAN single point, 2 runs (6 atoms): 8 s (80 k-points) and 12 s (360 k-points) on 4 vCPUs (AMD EPYC).", "r²SCAN single point with band energies, 3 runs (6 atoms, 80 k-points): from 9 s (bands at 10 k-points) to 15 s (bands at 100 k-points) on 4 vCPUs (AMD EPYC), summing to 34 s.", "r²SCAN+SOC single point with band energies, 5 runs (6 atoms, 80 k-points): from 14 s (bands at 46 k-points) to 32 s (bands at 112 k-points) on 16 vCPUs, summing to 2.0 min.", "r²SCAN+SOC single point with band energies, 2 runs (6 atoms, 80 k-points, bands at 12 k-points): 40 to 64 s each on 4 vCPUs.", "Gaussian-process model of a hybrid's correction to the bands, 3 runs: 2 to 3 s each on 4 vCPUs (Intel Xeon), summing to 8 s.", "HSE06+SOC single point with band energies, 2 runs (6 atoms, 36 k-points, light settings): 1.8 min (bands at 16 k-points) and 1.9 min (bands at 20 k-points) on 16 vCPUs (AMD EPYC).", "BoltzTraP2, band interpolation and Boltzmann transport (6 atoms, 14 bands, 393 irreducible k-points): 12 s on 4 vCPUs (Intel Xeon).", "BoltzTraP2, band interpolation and search for valleys (6 atoms, 14 bands, 393 irreducible k-points): 6 s on 4 vCPUs (Intel Xeon).", "Together these used 1.7 vCPU-hours."]}}